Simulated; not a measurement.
{"formula": "MnBr2", "space_group": "P-3m1", "property": "relaxed structure and ground state", "method": {"name": "BEEF-vdW", "program": "VASP 6.6.1", "in_general": "The crystal is relaxed with density functional theory in VASP, a plane-wave PAW code, using BEEF-vdW, a nonlocal van der Waals functional that was trained on molecules, solids and surfaces, with spin. DFT starts from a learned potential's guess (PET-MAD or PET-OMat) where that lies near the starting structure, and from the starting structure too where the guess goes far. A few collinear magnetic orders are tried wherever a moment survives, and the relaxation keeps the starting symmetry unless such an order lowers it. All this is at 0 K, for perfectly ordered crystals, without zero-point energy, spin–orbit coupling or a Hubbard U. VASP gives the energies, forces and stresses, and our own optimiser moves the atoms and the cell, with the stress corrected for the finite cutoff."}, "caution": "Some of these results are doubtful; see the notes after them.", "structure": {"cell": {"a": 3.933, "c": 6.617}, "sites": [["Mn", "1a", 0, 0, 0], ["Br", "2d", "1/3", "2/3", 0.2301]], "relaxed_in": "BEEF-vdW", "starting_structure": "a calculated one from the Materials Project", "before_relaxation": {"space_group": "P-3m1", "cell": {"a": 3.871, "c": 6.483}, "sites": [["Mn", "1a", 0, 0, 0], ["Br", "2d", "1/3", "2/3", 0.2321]]}}, "values": {"volume_Å3_per_atom": 29.56, "density_g_per_cm3": 4.02, "formation_energy_eV_per_atom": -0.946, "band_gap_eV": 2.32, "least_direct_gap_eV": 2.34, "magnetic_order": "antiferromagnetic", "net_spin_moment_μB_per_formula_unit": 0.0, "largest_atomic_spin_moment_μB": 4.48}, "notes_on_the_results": {"notes": ["Relaxed MnBr₂: space group P-3m1, 3 atoms in the primitive cell, 29.56 Å³ per atom, 4.02 g/cm³", "Neighbours: Mn has 6 Br at 2.73 Å [MnBr₆ octahedron]. Br has 3 Mn at 2.73 Å. The shortest Mn–Mn distance is 3.93 Å.", "The strongest bonds, judged by their lengths, form layers, and the shortest contact between those is Br–Br at 4.23 Å.", "DFT ends in this structure both from the starting structure and from a learned potential's guess.", "Formation energy: −0.946 eV per atom, from α-Mn (space group I-43m, taken as ferrimagnetic, unlike the real metal) and solid Br₂ (space group Cmce).", "Magnetism: antiferromagnetic, with no net moment. Spins are opposed in 2/3 of the Mn–Mn pairs at 3.93 Å. The moments within atomic spheres, whose radii are about 0.4 of each atom's shortest bond and so grow with it, are Mn ±4.48 μB.", "This is the lowest state found from six collinear starts. On the structure relaxed from parallel spins, rougher runs with fewer k-points give the states these energies in meV per Mn, by the share of Mn–Mn pairs that are opposed: this order (2/3 at 3.94 Å, all at 6.62 Å and 1/3 at 6.83 Å), −8.2; 2/3 at 3.94 Å, none at 6.62 Å and 1/3 at 6.83 Å, −7.8; 2/3 at 3.94 Å, all at 6.62 Å and 2/3 at 6.83 Å, −7.0; 2/3 at 3.94 Å, none at 6.62 Å and 2/3 at 6.83 Å, −6.8; parallel, 0. With each relaxed and with the full k-points, this state lies 8.4 meV per Mn below parallel spins. The list leaves out further states, from −1.2 up.", "This order shifts atoms by up to 0.01 Å, which is averaged out in the structure above.", "Band gap (BEEF-vdW): 2.32 eV, indirect. The least direct gap is 2.34 eV. That is in the zone of the magnetic cell, which is 4 times as large as the crystal's primitive cell and folds its bands."]}, "run_times": {"this_calculation": ["VASP, BEEF-vdW single point, 11 runs (spin-polarised, light settings): from 19 s (3 atoms, 75 k-points) to 2.1 min (12 atoms, 48 k-points) on 16 vCPUs, summing to 8.9 min.", "The learned potential PET-OMat, finite-difference Hessian to precondition DFT's relaxation, 6 runs: from 8 s (3 atoms) to 10 s (6 atoms) on 4 vCPUs (Intel Xeon), summing to 54 s.", "VASP, BEEF-vdW relaxation, 6 runs (spin-polarised): from 80 s (3 atoms, 48 k-points, 3 steps) to 9.9 min (6 atoms, 144 k-points, 4 steps) on 16 vCPUs (AMD EPYC), summing to 28 min.", "VASP, BEEF-vdW single point with band energies (12 atoms, 72 k-points, bands at 131 k-points, spin-polarised): 20 min on 16 vCPUs (AMD EPYC).", "Together these used 15 vCPU-hours."]}}